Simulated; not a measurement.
{"formula": "GdSiI", "space_group": "P-3m1", "property": "plasma frequency and Fermi velocity", "method": {"name": "r²SCAN+rVV10", "program": "The DFT code and BoltzTraP2 26.3.1", "known_error": "In our tests on 28 metals, its plasma frequencies missed the measured ones by 13% in the median and were mostly too high, most of all in the magnets Fe and FeSn, at 1.7 and 2.6 times the measured."}, "notes": ["BoltzTraP2 interpolated the bands from 8239 irreducible k-points. The sums over the Fermi surface are at 300 K, without spin–orbit coupling. The plasma frequency is Drude's, unscreened. All electrons are taken to have one mean free path λ, which isn't calculated. Correlations that make electrons heavier are left out.", "These are the figures of the magnetic order that is given, and can change much with that order.", "The remaining notes are on the crystal's structure and ground state.", "Without a U, r²SCAN+rVV10 can turn an insulating oxide or halide with moments into a metal."], "caution": "The crystal's structure or ground state is in some doubt; see the notes after the results.", "structure": {"cell": {"a": 4.108, "c": 11.402}, "sites": [["Gd", "2c", 0, 0, 0.1675], ["Si", "2d", "1/3", "2/3", 0.0077], ["I", "2d", "1/3", "2/3", 0.6513]], "relaxed_in": "r²SCAN+rVV10", "starting_structure": "a calculated one, made by putting other elements into a structure from the Materials Project or the Crystallography Open Database and relaxing it with the learned potential PET-OMat"}, "values": {"plasma_frequency_eV": 3.58, "rms_fermi_velocity_1e5_m_per_s": 6.73, "resistivity_times_mean_free_path_1e-16_ohm_m2": 29.1, "lowest_plasma_frequency_eV": 0.41, "highest_plasma_frequency_eV": 4.37, "resistivity_times_mean_free_path_along_best_axis_1e-16_ohm_m2": 19.5, "resistivity_times_mean_free_path_along_worst_axis_1e-16_ohm_m2": null}, "ground_state": {"method": "r²SCAN+rVV10", "program": "dft", "energy_above_hull_meV_per_atom": 0, "magnetic_order": "antiferromagnetic"}, "notes_on_the_results": {"notes": ["The plasma frequency is 4.37 eV in the ab plane and 0.41 along c, with a root mean square of 3.58. On their own k-mesh, these sums have 0.30 states per eV and atom at the Fermi level.", "The resistivity times λ is 19.5 × 10⁻¹⁶ Ω m² in the ab plane and 1800 along c, with a harmonic mean of 29.1. A product of over 999 isn't given as a value, since it is only rough, and the k-mesh's noise can make it far too low.", "The remaining notes are on the crystal's structure and ground state.", "r²SCAN+rVV10 can choose the wrong magnetic order in a metal."]}, "run_times": {"this_property": ["r²SCAN+rVV10 single point with band energies, 21 runs (6 atoms, 576 k-points, spin-polarised): from 9 s (bands at 58 k-points) to 27 s (bands at 916 k-points) on 16 vCPUs (AMD EPYC), summing to 7.4 min.", "BoltzTraP2, band interpolation and Boltzmann transport, 5 runs (6 atoms, 6 bands): from 7 s (58 irreducible k-points) to 55 s (2,719 irreducible k-points) on 4 vCPUs (AMD EPYC), summing to 87 s.", "BoltzTraP2, band interpolation and Boltzmann transport (6 atoms, 6 bands, 8,239 irreducible k-points): 4.8 min on 32 vCPUs (AMD EPYC).", "Together these used 4.6 vCPU-hours."]}}